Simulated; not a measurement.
{"formula": "K2Ni(CO3)2·4H2O", "space_group": "P2_1/c", "property": "Bader charges", "method": {"name": "r²SCAN+U+rVV10 (U = 2.4 eV on Ni), with Bader's analysis of the density", "program": "our DFT code", "known_error": "In our tests on over 100 crystals, our DFT code's and VASP's mean charges of an element differed by 0.01 e in the median, and by about 0.3 e at most, in perchlorates, where our DFT code's match a calculation with all the electrons."}, "notes": ["A Bader charge is not an oxidation state: in a salt it's usually smaller, and in an alloy it also counts how the atoms share the space.", "Our own script averages the atoms' charges, and gives any maximum of the density on a bond between two like atoms of a non-metal or metalloid to those atoms.", "The remaining notes are on the crystal's structure and ground state.", "In our tests on oxides of divalent Mn or Ni, the gap in r²SCAN with a U was mostly too narrow, by up to 1.8 eV.", "r²SCAN+U+rVV10 can choose the wrong magnetic order, or give one to a crystal that really has none."], "caution": "The crystal's structure or ground state is in some doubt; see the notes after the results.", "values": {"mean_charges_e": {"K": 0.88, "Ni": 1.4, "H": 0.64, "C": 2.35, "O": -1.3}, "mean_basin_volumes_Å3": {"K": 18.9, "Ni": 8.9, "H": 1.6, "C": 3.4, "O": 15.9}}, "structure": {"cell": {"a": 6.586, "b": 6.122, "c": 12.02, "beta": 112.05}, "sites": [["K", "4e", 0.2329, 0.1367, 0.3156], ["Ni", "2a", 0, 0, 0], ["H", "4e", 0.1917, 0.654, 0.3602], ["H", "4e", 0.2032, 0.696, 0.9736], ["H", "4e", 0.3074, 0.1873, 0.5703], ["H", "4e", 0.429, 0.0905, 0.108], ["C", "4e", 0.2563, 0.6442, 0.1723], ["O", "4e", 0.101, 0.7224, 0.4012], ["O", "4e", 0.1212, 0.6948, 0.6493], ["O", "4e", 0.301, 0.1568, 0.0454], ["O", "4e", 0.3179, 0.5499, 0.2751], ["O", "4e", 0.3298, 0.5757, 0.0927]], "relaxed_in": "r²SCAN+U+rVV10 (U = 2.4 eV on Ni)", "starting_structure": "a measured one from the Crystallography Open Database"}, "ground_state": {"method": "r²SCAN+U+rVV10", "program": "our DFT code", "energy_above_hull_meV_per_atom": 0, "magnetic_order": "ferromagnetic", "kind_of_order_is_decided_in_this_method": false}, "notes_on_the_results": {"notes": ["The remaining notes are on the crystal's structure and ground state.", "The magnetic order is undecided, since the lowest states are too close to rank with confidence."]}, "run_times": {"this_property": ["Our DFT code, r²SCAN+U+rVV10 single point with Bader charges (46 atoms, 90 k-points, spin-polarised): 1.7 min on 16 vCPUs (AMD EPYC)."]}}